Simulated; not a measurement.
{"formula": "TmH2Br", "space_group": "R-3m", "property": "relaxed structure and formation energy", "method": {"name": "r²SCAN+rVV10", "program": "our DFT code", "known_error": "On layered crystals in our tests, it missed measured formation enthalpies by 0.08 eV per atom and volumes by 1.9% on average. Its competing phases and elements may have used any of our builds. Put on one zero, their energies agreed within 0.13 meV per atom in nine of ten, but about one magnetic run in fifty ended in another state."}, "notes": ["The hull is built from a list of measured and predicted phases of these elements, in the same method. Most of those were relaxed by a learned potential and then loosely by DFT, which in a few left the potential's cell as it was.", "The formation energy leaves out zero-point energy, which matters with so much hydrogen.", "A label such as H1 counts that element's sites, in the structure's order.", "Our list of phases has no other structure of this formula, so none was compared.", "Tm is calculated as trivalent, with its 4f electrons held in the core, so their moment and levels are left out. Its PAW file is pslibrary's, regenerated with an added f projector that was set by agreement with VASP.", "Holding 4f in the core leaves false steps in formation energy from one lanthanide to the next. The energy above the hull mostly cancels these steps. A frozen 4f shell overstates the lanthanides' contraction. In our r²SCAN tests against measured cells, insulators' volumes were typically 2% too large with Pr or Nd and 1 to 2% too small with Dy to Tm, against 0.5% too large with Y, La or Lu. Tm's empty 4f level may really lie below the conduction band, and narrow the gap.", "The gap in r²SCAN+rVV10 is usually too narrow, unless a real 4f level lies inside it."], "structure": {"cell": {"a": 3.662, "c": 30.516}, "sites": [["Tm", "6c", 0, 0, 0.1157], ["H", "6c", 0, 0, 0.1863], ["H", "6c", 0, 0, 0.4552], ["Br", "6c", 0, 0, 0.2805]], "relaxed_in": "r²SCAN+rVV10", "before_relaxation": {"source": "a guess, made by putting other elements into another crystal's structure, and relaxing or resizing it with learned potentials", "space_group": "R-3m", "cell": {"a": 3.699, "c": 30.747}, "sites": [["Tm", "6c", 0, 0, 0.1165], ["H", "6c", 0, 0, 0.1862], ["H", "6c", 0, 0, 0.4565], ["Br", "6c", 0, 0, 0.2789]]}}, "values": {"formation_energy_eV_per_atom": -1.267, "energy_above_hull_meV_per_atom": 0, "band_gap_eV": 2.02, "gap_is_direct": false, "least_direct_gap_eV": 2.37, "density_g_per_cm3": 7.05, "volume_Å3_per_atom": 14.77, "magnetic_order_without_4f_moments": "none", "dimensions_of_bonding": 2, "is_polar": false, "nearest_neighbours_Å": {"Tm–H": 2.12, "Tm–Br": 2.85}, "neighbours": {"Tm": "7 H (3 at 2.12, 1 at 2.15 and 3 at 2.32 Å) and 3 Br at 2.85 Å", "H1": "4 Tm (1 at 2.15 and 3 at 2.32 Å)", "H2": "3 Tm at 2.12 Å", "Br": "3 Tm at 2.85 Å"}, "shortest_distances_of_other_pairs_Å": {"Tm–Tm": 3.66}, "lowest_mixture_of_other_formulas": [{"formula": "TmH3", "space_group": "P-3c1", "share_of_atoms": 0.5, "formation_energy_eV_per_atom": -0.756, "structure_is_from": "the Materials Project"}, {"formula": "TmHBr2", "space_group": "P6_3/mmc", "share_of_atoms": 0.5, "formation_energy_eV_per_atom": -1.745, "structure_is_by_analogy": true}], "energy_above_that_mixture_meV_per_atom": -16}, "notes_on_the_results": {"notes": ["DFT reaches this structure both by itself and after a learned potential has taken the relaxation's first steps. No distortion of lower symmetry was looked for, except any that an order of spins or orbitals brings, so the crystal may be unstable against one.", "Through its 7 H and 3 Br, Tm shares faces with 6 Tm, and edges with 3 Tm.", "The strongest bonds, judged by their lengths, form layers, and the shortest contact between those is Br–Br at 3.86 Å.", "The formation energy is relative to hcp Tm (taken without spin, though weak 5d moments would lower that metal by about 25 meV per atom in r²SCAN with 4f frozen), H₂ molecules and solid Br₂.", "The relaxed crystal is itself among the listed phases, one built by analogy with a form of TbH₂Br.", "No moments survive from a start with parallel spins.", "The band gap is indirect, from Γ to a point near k = (0.1, 0.1, 0). The least direct gap lies at Γ. Here k is in the reciprocal axes of the conventional cell."]}, "run_times": {"relaxation_and_ground_state": ["The learned potential PET-OMat, first guess at the structure, which DFT may not use (8 atoms): 13 s on 4 vCPUs (AMD EPYC).", "Our DFT code, r²SCAN+rVV10 single point, 2 runs (8 atoms, 100 k-points, spin-polarised): 8 to 10 s each on 4 vCPUs (Intel Xeon).", "Our DFT code, r²SCAN+rVV10 relaxation, 4 runs (8 atoms): from 7 s (100 k-points, 2 steps) to 15 s (100 k-points, 8 steps) on 4 vCPUs (Intel Xeon), summing to 45 s.", "Our DFT code, r²SCAN+rVV10 relaxation (8 atoms, 432 k-points, 2 steps): 4 s on 16 vCPUs (Intel Xeon).", "Our DFT code, r²SCAN+rVV10 single point with band energies, 2 runs (8 atoms, 100 k-points): 10 s (bands at 28 k-points) and 11 s (bands at 81 k-points) on 4 vCPUs (Intel Xeon).", "Together these used 7.5 vCPU-minutes."]}}